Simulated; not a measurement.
{"formula": "Y4GaPS2", "space_group": "P2/m", "property": "electric field gradients and quadrupole couplings", "method": {"name": "r²SCAN", "program": "dft", "known_error": "In our tests on 74 crystals, 83 quadrupole couplings of various elements lay typically 10% from the measured ones, and within 25% four times in five, though small ones can be far off."}, "notes": ["The gradients are for atoms at rest. Vzz is the tensor's principal value of largest size. A coupling is the size of eQVzz/h, for the isotope's tabulated quadrupole moment Q (Stone, IAEA, INDC(NDS)-0833, 2021). A site's number counts its element's sites in the structure's order.", "At Y1, Y2, P, S1 and S2, a coarser mesh of k-points may change the gradient by up to a quarter, or by 0.04 × 10²¹ V/m² where it is small."], "caution": "Some of these results are doubtful; see the notes after them.", "values": {"sites": {"Y1": {"Vzz_1e21_V_per_m2": -1.22, "asymmetry": 0.3}, "Y2": {"Vzz_1e21_V_per_m2": 1.69, "asymmetry": 0.06}, "Ga": {"Vzz_1e21_V_per_m2": 8.3, "asymmetry": 0.27, "Vzz_axis": "along b", "isotope": "69Ga", "quadrupole_coupling_size_MHz": 34.3, "highest_NQR_line_MHz": 17.4}, "P": {"Vzz_1e21_V_per_m2": 1.06, "asymmetry": 0.29}, "S1": {"Vzz_1e21_V_per_m2": 1.57, "asymmetry": 0.95, "isotope": "33S", "quadrupole_coupling_size_MHz": 2.64, "highest_NQR_line_MHz": 1.51}, "S2": {"Vzz_1e21_V_per_m2": -1.9, "asymmetry": 0.39, "isotope": "33S", "quadrupole_coupling_size_MHz": 3.18, "highest_NQR_line_MHz": 1.63}}}, "structure": {"cell": {"a": 7.002, "b": 3.939, "c": 7.003, "beta": 108.89}, "sites": [["Y", "2m", 0.2533, 0, 0.7572], ["Y", "2n", 0.2551, 0.5, 0.2515], ["Ga", "1a", 0, 0, 0], ["P", "1e", 0.5, 0.5, 0], ["S", "1f", 0, 0.5, 0.5], ["S", "1g", 0.5, 0, 0.5]], "relaxed_in": "r²SCAN", "starting_structure": "a calculated one from the Alexandria database"}, "ground_state": {"method": "r²SCAN", "program": "dft", "energy_above_hull_meV_per_atom": 58, "magnetic_order": "none"}, "notes_on_the_results": {"notes": ["By Löwdin's projections, Ga's p orbital along the axis of Vzz holds 0.76 electrons, and the two across it 0.94 each on average. These counts move charge from anions to cations, so they compare only between sites with like neighbours, and to about 0.03 electron. In our tests an imbalance of under 0.2 electron followed the gradient poorly.", "Where the asymmetry is near 1, Vzz's sign and axis say little."]}, "run_times": {"this_property": ["r²SCAN single point with electric field gradients, 2 runs (8 atoms): 15 s (1,008 k-points) and 26 s (2,200 k-points) on 16 vCPUs (AMD EPYC).", "r²SCAN single point (8 atoms, 480 k-points): 10 s on 16 vCPUs (AMD EPYC).", "Together these used 14 vCPU-minutes."]}}